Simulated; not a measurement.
{"formula": "Rb2PbSnBi2", "space_group": "P3m1", "property": "band gap", "method": {"name": "HSE06, without phonons or spin–orbit coupling, but for the values that name the coupling", "program": "dft", "known_error": "In our tests on 27 semiconductors to which it gave under 1 eV, HSE06 missed the measured gap by 0.2 eV on average."}, "notes": ["HSE06's band edges were sought on its k-mesh, at points where the ground state's bands lie at or near their edges, and where its own levels pointed to a narrower gap. So a place that symmetry doesn't fix is usually taken from those bands, and is only rough.", "The change that spin–orbit coupling makes to the gap is from HSE06 made self-consistent with it.", "In our tests on 16 gaps under 4 eV, HSE06 with the coupling was 0.2 eV narrower than measured on average, and it can be 1 eV narrower in an ionic crystal.", "Coordinates of k are in the reciprocal axes of the conventional cell."], "caution": "Some of these results are doubtful; see the notes after them.", "values": {"band_gap_eV": 0.26, "gap_type": "indirect", "valence_top_at": "near k = (0.06, 0.03, 0)", "conduction_bottom_at": "Γ", "least_direct_gap_eV": 0.37, "least_direct_gap_at": "near k = (0.04, 0.01, 0)", "band_gap_with_spin_orbit_eV": 0.0}, "structure": {"cell": {"a": 4.592, "c": 13.386}, "sites": [["Rb", "1a", 0, 0, 0], ["Rb", "1b", "1/3", "2/3", 0.4993], ["Pb", "1c", "2/3", "1/3", 0.6976], ["Sn", "1c", "2/3", "1/3", 0.2012], ["Bi", "1a", 0, 0, 0.3085], ["Bi", "1b", "1/3", "2/3", 0.81]], "relaxed_in": "r²SCAN+rVV10", "starting_structure": "a calculated one from the Open Quantum Materials Database"}, "ground_state": {"method": "r²SCAN+rVV10", "program": "dft", "energy_above_hull_meV_per_atom": 16, "band_gap_eV": 0.24, "band_gap_with_spin_orbit_eV": 0.0, "magnetic_order": "none"}, "notes_on_the_results": {"notes": ["At their nearest, the two edges' k-points lie 0.12 Å⁻¹ apart.", "With the coupling, any gap is under 0.05 eV."]}, "run_times": {"this_property": ["HSE06 single point with band energies, 8 runs (6 atoms): from 17 s (54 k-points, bands at 12 k-points) to 69 s (72 k-points, bands at 15 k-points) on 16 vCPUs, summing to 3.6 min.", "HSE06+SOC single point with band energies (6 atoms, 54 k-points, bands at 2 k-points): 1.7 min on 16 vCPUs (AMD EPYC).", "Together these used 85 vCPU-minutes."]}}